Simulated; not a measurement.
{"title": "an adsorbed NbCl₂ taking Cl from the terrace, and leaving as NbCl₃, on Nb(110) with 1 Cl on the cell's terrace", "sort": "a metal adatom's uptake of a ligand, and its desorption", "process": "chemical etching, by neutral molecules or atoms in a vacuum, with no ions, light or solvent", "equation": "*NbCl₂ + *Cl → NbCl₃(g)", "notation": "A star marks an atom or group that is bound to the metal, and (g) one molecule in the gas. The adatom is written with every ligand that touches it, whether or not that also touches the terrace.", "surface": "Nb(110), with one Nb adatom as *NbCl₂, and 1 further Cl on the terrace in each cell (0.8 per nm²). A learned potential relaxed 240 arrangements, and DFT 3 of the lowest that have just those ligands on the adatom, a further Cl near it and a whole terrace. The lowest that kept those ligands and the terrace in DFT is used, and another form may be lower.", "series": [{"series": "A metal's adatom takes a ligand from the terrace and desorbs (the element that it takes: Cl; the atoms of that element that it already has: 2; its other ligands, which are O atoms: 0; the atoms of that element on the cell's terrace: 1)", "what_changes": "the metal and its face", "here": "Nb on Nb(110)"}, {"series": "A metal's adatom takes a ligand from the terrace and desorbs (the metal and its face: Nb on Nb(110); the atoms of that element that it already has: 2; its other ligands, which are O atoms: 0; the atoms of that element on the cell's terrace: 1)", "what_changes": "the element that it takes", "here": "Cl"}, {"series": "A metal's adatom takes a ligand from the terrace and desorbs (the metal and its face: Nb on Nb(110); the element that it takes: Cl; its other ligands, which are O atoms: 0; the atoms of that element on the cell's terrace: 1)", "what_changes": "the atoms of that element that it already has", "here": 2}, {"series": "A metal's adatom takes a ligand from the terrace and desorbs (the metal and its face: Nb on Nb(110); the element that it takes: Cl; the atoms of that element that it already has: 2; the atoms of that element on the cell's terrace: 1)", "what_changes": "its other ligands, which are O atoms", "here": 0}, {"series": "A metal's adatom takes a ligand from the terrace and desorbs (the metal and its face: Nb on Nb(110); the element that it takes: Cl; the atoms of that element that it already has: 2; its other ligands, which are O atoms: 0)", "what_changes": "the atoms of that element on the cell's terrace", "here": 1}], "method": {"slab": "The slab was cut from the bulk crystal, with 4 atomic layers. The lowest 2 are held at the bulk's places. For this record DFT relaxed all but the 32 held atoms of the slab's 68 (Nb₆₅Cl₃), in a periodic cell of 11.41 by 11.41 Å at 109° (1.23 nm²) that is 25 Å high.", "dft": "Plane-wave PAW DFT, with a cutoff of 510 eV (around which the plane waves fade out), a 3×3 mesh of k-points centred on Γ, Gaussian smearing of 0.2 eV and a dipole correction. Each gas is one molecule in a box, at the same cutoff. Structures were converged on r²SCAN+rVV10's own forces, to 0.03 eV/Å unless a doubt says otherwise, by our optimiser, in which a learned potential only chooses the next point. Each energy is then a single point with a search for lower electronic states, magnetic ones included. The values in rev-vdW-DF2 and RPBE are such single points on r²SCAN+rVV10's structures, and not those methods' own minima or saddles. RPBE has no dispersion term, so can put a state that dispersion binds, as it does a large adsorbed molecule, far too high.", "search": "Paths were searched with the potential PET-MAD (PET-MAD-S 1.6, learned from r²SCAN without spin), with D3(BJ) added. From 2 choices of reacting atoms it relaxed 94 poses with the bonds half made, tried to climb from 1 of them to saddles, and drove the bonds from 10 other starts, and found 10 paths, repeats included. The choices were of these sorts: with Cl pulled along the terrace; with Cl pulled off the terrace. 4 of the lowest paths were then tried in DFT. Each saddle has a negative curvature in DFT, and was followed down on both sides. A lower path, or another reaction altogether, may exist. Beside those counts, a second search from 20 new starts, with another learned potential, offered DFT one further path. A further search with the first potential set a terrace's Cl down all around the group, and pulled it in from 7 places where it came to rest. DFT found no sound and clearly lower path from those. The path from those searches leaves out a move of over 1 Å on the terrace. So a learned potential tried 249 hops, turns and uptakes, in search of a whole route, with any minima that the terrace's symmetry or an exchange of like atoms relates taken as one. DFT sized 1 route, by a few steps of relaxation at new minima, and across the proposed modes of new saddles. The record gives the best that DFT then followed, with each saddle converged and followed down on both sides. Not every saddle's vibrations were calculated, and at those without, only a few directions were tested for a second negative curvature.", "zero_point_terms": "They are harmonic, from the vibrations of 8 atoms at and around the reacting bonds, with all the others held.", "warnings": "The optimiser's points go through the program's interface for dynamics, which can warn of a trajectory's energy whenever the search jumps to an unrelated structure. A real change of electronic state at a given structure shows against its single point, and is then listed as a doubt."}, "known_errors": ["This sort of step hasn't been checked against measurements. In a related check of 14 measured bonds of H, O, Cl and I atoms to metals, r²SCAN+rVV10 overbound by a mean 12% (28% in the four with a halogen), where RPBE erred by 5%.", "In 25 such steps whose site and path were searched again, from other seeds and harder, the barrier moved by a mean 0.09 eV (16%). It fell by 0.1 to 0.2 eV in four, and rose by 0.1 to 0.5 eV in six. ", "Energies are electronic ones, extrapolated to no smearing, with no zero-point, thermal or entropy terms and no spin–orbit coupling. They hold for this slab and coverage, and the slab's size wasn't varied for this case.", "The adatom stands for one that a step edge, an ion or earlier etching has supplied, and the cost of making it isn't included. Real metals often etch through a thicker reacted layer, or as dimers and trimers, which weren't calculated."], "doubts": ["The leaving molecule has an open shell, for which semilocal DFT without spin–orbit coupling is less sure. That bears only on the energies to the gas."], "reacting_bonds": {"mechanism_searched": "The adatom binds one more Cl, which may also stay bound to the terrace. The path ends at the adsorbed NbCl₃, if that has a minimum, and the desorption is then given only as an energy.", "bonds_to_form": ["Nb65–Cl68"], "bonds_free_to_break_or_stay": ["Nb57–Cl68", "Nb58–Cl68", "Nb62–Cl68"]}, "outcome": "4 saddles were found on the path. The step's largest rise is from the surface before the step to the products apart. At the path's end the new ligand is on 3 terrace atoms.", "values": [{"quantity": "barrier", "definition": "The energy of saddle 4 less that of the surface before the step. It's the path's largest rise from a minimum to a later saddle.", "eV": {"r²SCAN+rVV10": 0.52, "rev-vdW-DF2": 0.46, "RPBE": 0.54}, "agreement": "The slab's 2 methods with dispersion span 0.06 eV, or 12% of r²SCAN+rVV10's value.", "zero_point_term_to_add_eV": {"r²SCAN+rVV10": -0.01}}, {"quantity": "reverse barrier", "definition": "The energy of saddle 4 less that of the path's end. It's the largest such rise on the way back from the path's end, from a minimum that has the new bond, and before any clearly lower one that lacks it.", "eV": {"r²SCAN+rVV10": 0.11, "rev-vdW-DF2": 0.1, "RPBE": 0.07}, "agreement": "The slab's 2 methods with dispersion span 0.01 eV, or 9% of r²SCAN+rVV10's value.", "zero_point_term_to_add_eV": {"r²SCAN+rVV10": -0.01}}, {"quantity": "largest rise", "definition": "Each method's own largest rise from one state to a later one, between the reactants and the products, among the states that it calculated. In r²SCAN+rVV10 it's from the surface before the step to the products apart.", "eV": {"r²SCAN+rVV10": 6.06, "rev-vdW-DF2": 5.69, "RPBE": 3.84}, "agreement": "The slab's 2 methods with dispersion span 0.37 eV, or 6% of r²SCAN+rVV10's value.", "zero_point_term_to_add_eV": {"r²SCAN+rVV10": -0.04}}, {"quantity": "reaction energy", "definition": "The energy of the products apart less that of the surface before the step. It's negative where the step releases energy. The surface after was relaxed from an earlier path's end, and may not be in its lowest form.", "eV": {"r²SCAN+rVV10": 6.06, "rev-vdW-DF2": 5.69, "RPBE": 3.84}, "agreement": "The slab's 2 methods with dispersion agree on the sign, and span 0.37 eV, or 6% of r²SCAN+rVV10's value. RPBE, without dispersion, has the same sign as r²SCAN+rVV10.", "zero_point_term_to_add_eV": {"r²SCAN+rVV10": -0.04}}, {"quantity": "reaction energy before anything leaves", "definition": "The energy of the path's end less that of the surface before the step. The path's end may not be the adsorbed product's lowest form.", "eV": {"r²SCAN+rVV10": 0.4, "rev-vdW-DF2": 0.36, "RPBE": 0.47}, "agreement": "The slab's 2 methods with dispersion agree on the sign, and span 0.04 eV, or 10% of r²SCAN+rVV10's value. RPBE, without dispersion, has the same sign as r²SCAN+rVV10.", "zero_point_term_to_add_eV": {"r²SCAN+rVV10": 0.0}}, {"quantity": "desorption energy of what leaves", "definition": "The energy of the products apart less that of the path's end. It includes the surface's relaxation afterwards, and no barrier to it was searched for. The path's end may not be the adsorbed product's lowest form.", "eV": {"r²SCAN+rVV10": 5.66, "rev-vdW-DF2": 5.32, "RPBE": 3.37}, "agreement": "The slab's 2 methods with dispersion agree on the sign, and span 0.34 eV, or 6% of r²SCAN+rVV10's value. RPBE, without dispersion, has the same sign as r²SCAN+rVV10.", "zero_point_term_to_add_eV": {"r²SCAN+rVV10": -0.05}}], "rate_constants": {"about": "log₁₀ of rates in s⁻¹ over one saddle at one site, by harmonic transition-state theory. Each takes its method's energies, and r²SCAN+rVV10's quantum vibrations of the atoms that the zero-point terms cover, with those under 50 cm⁻¹ raised to that. The spread is that of the methods with dispersion. It isn't the whole error, since tunnelling, other paths, anharmonic motion and the other atoms' entropy are left out. None is given where a barrier is too low for the theory, or from a molecule that the method binds by under 3kT. They haven't been checked against measurements, and aren't rates of growth or etching.", "tables": [{"of": "From the surface before the step over saddle 4. The products lie above this saddle, so the whole step can be far slower.", "rates": [{"celsius": 25, "log10_per_second": {"r²SCAN+rVV10": 3.7, "rev-vdW-DF2": 4.6, "RPBE": 3.3}, "spread_in_decades": 0.9}, {"celsius": 250, "log10_per_second": {"r²SCAN+rVV10": 7.4, "rev-vdW-DF2": 8.0, "RPBE": 7.2}, "spread_in_decades": 0.6}, {"celsius": 600, "log10_per_second": {"r²SCAN+rVV10": 9.4, "rev-vdW-DF2": 9.7, "RPBE": 9.3}, "spread_in_decades": 0.3}]}, {"of": "Backwards from the path's end over saddle 4.", "rates": [{"celsius": 25, "log10_per_second": {"r²SCAN+rVV10": 10.8, "rev-vdW-DF2": 11.1, "RPBE": 11.5}, "spread_in_decades": 0.3}, {"celsius": 250, "log10_per_second": {"r²SCAN+rVV10": 11.6, "rev-vdW-DF2": 11.8, "RPBE": 12.0}, "spread_in_decades": 0.2}, {"celsius": 600, "log10_per_second": {"r²SCAN+rVV10": 12.1, "rev-vdW-DF2": 12.2, "RPBE": 12.3}, "spread_in_decades": 0.1}]}]}, "notes": ["A separate search found no form of the adsorbed product that lies more than 0.05 eV below the path's end in r²SCAN+rVV10."], "states": {"about": "All of these are r²SCAN+rVV10's, unless a key names another method. An atom's number is its place in the cell, and a bonded neighbour is any atom within about 1.3 times the sum of the covalent radii, which at a saddle can be a mere contact. Energies count from the surface before the step, with any arriving gas far away. An imaginary wavenumber is from DFT's curvature along a direction that the optimiser's model gave, so its size is a lower limit. Atoms' moments are Hirshfeld's. Where a molecule has no bound empty level, its LUMO is a state of its box. A d band's centre is taken from 10 eV below the Fermi level to 5 eV above. The dipole is the whole cell's, and is positive where its positive end is on top.", "in_order": [{"state": "the surface before the step", "is": "a minimum", "energy_eV": 0.0, "lengths_Å": {"Nb65–Cl68": 5.11, "Nb57–Cl68": 3.24, "Nb58–Cl68": 2.55, "Nb62–Cl68": 4.59}, "bonded_neighbours_Å": {"Nb57": "10 Nb at 2.72 to 3.35", "Nb58": "Cl68 2.55, 10 Nb at 2.74 to 3.48", "Nb62": "10 Nb at 2.74 to 3.35, Cl67 2.82", "Nb65": "Nb49 2.45, Nb64 2.72, Nb61 2.75, Nb52 3.34, Cl66 2.59, Cl67 2.69", "Cl68": "Nb58 2.55, Nb53 2.55, Nb54 2.69"}, "bader_charges_e": {"Nb57": -0.03, "Nb58": 0.11, "Nb62": 0.02, "Nb65": 0.39, "Cl68": -0.74}, "moments_muB": {"cell": 0.28, "Nb57": -0.01, "Nb58": 0.0, "Nb62": -0.01, "Nb65": 0.43, "Cl68": 0.0}, "work_function_eV": 4.07, "d_band_centres_from_the_fermi_level_eV": {"Nb57": 0.65, "Nb58": 0.6, "Nb62": 0.71, "Nb65": 0.51}, "dipole_e_Å": 0.43}, {"state": "the path's start", "is": "a minimum", "energy_eV": 0.0, "lengths_Å": {"Nb65–Cl68": 5.11, "Nb57–Cl68": 3.24, "Nb58–Cl68": 2.55, "Nb62–Cl68": 4.59}}, {"state": "saddle 1", "is": "a saddle", "energy_eV": 0.44, "lengths_Å": {"Nb65–Cl68": 5.65, "Nb57–Cl68": 2.51, "Nb58–Cl68": 2.52, "Nb62–Cl68": 3.41}, "angles_deg": {"Nb57–Cl68–Nb65": 65, "Nb58–Cl68–Nb65": 111, "Nb62–Cl68–Nb65": 60}, "imaginary_wavenumber_per_cm": 90, "bonded_neighbours_Å": {"Nb57": "Cl68 2.51, 10 Nb at 2.70 to 3.44", "Nb58": "Cl68 2.52, 10 Nb at 2.75 to 3.44", "Nb62": "10 Nb at 2.75 to 3.44, Cl67 2.76", "Nb65": "Nb49 2.46, Nb64 2.73, Nb61 2.74, Nb52 3.36, Cl66 2.58, Cl67 2.70", "Cl68": "Nb57 2.51, Nb58 2.52"}, "bader_charges_e": {"Nb57": 0.16, "Nb58": 0.17, "Nb62": 0.11, "Nb65": 0.4, "Cl68": -0.71}, "moments_muB": {"cell": 0.42, "Nb57": -0.01, "Nb58": 0.0, "Nb62": -0.02, "Nb65": 0.55, "Cl68": 0.0}, "work_function_eV": 4.13, "dipole_e_Å": 0.4, "other_bonds_since_the_reactants": "Nb53–Cl68 and Nb54–Cl68 parted"}, {"state": "intermediate 1", "is": "a minimum", "energy_eV": 0.2, "lengths_Å": {"Nb65–Cl68": 5.22, "Nb57–Cl68": 2.55, "Nb58–Cl68": 2.56, "Nb62–Cl68": 2.63}, "bonded_neighbours_Å": {"Nb57": "Cl68 2.55, 10 Nb at 2.65 to 3.39", "Nb58": "Cl68 2.56, 10 Nb at 2.74 to 3.36", "Nb62": "Cl68 2.63, Cl67 2.87, 10 Nb at 2.75 to 3.39", "Nb65": "Nb49 2.46, Nb64 2.70, Nb61 2.76, Nb52 3.31, Cl66 2.57, Cl67 2.66", "Cl68": "Nb57 2.55, Nb58 2.56, Nb62 2.63"}, "bader_charges_e": {"Nb57": 0.12, "Nb58": 0.17, "Nb62": 0.23, "Nb65": 0.39, "Cl68": -0.73}, "moments_muB": {"cell": 0.45, "Nb57": 0.0, "Nb58": 0.0, "Nb62": 0.0, "Nb65": 0.55, "Cl68": 0.0}, "work_function_eV": 4.1, "dipole_e_Å": 0.42, "other_bonds_since_the_reactants": "Nb53–Cl68 and Nb54–Cl68 parted"}, {"state": "saddle 2", "is": "a saddle", "energy_eV": 0.46, "lengths_Å": {"Nb65–Cl68": 4.37, "Nb57–Cl68": 2.54, "Nb58–Cl68": 2.57, "Nb62–Cl68": 2.6}, "angles_deg": {"Nb57–Cl68–Nb65": 83, "Nb58–Cl68–Nb65": 130, "Nb62–Cl68–Nb65": 64}, "imaginary_wavenumber_per_cm": 44, "bonded_neighbours_Å": {"Nb57": "Cl68 2.54, 10 Nb at 2.60 to 3.41", "Nb58": "Cl68 2.57, 10 Nb at 2.76 to 3.31", "Nb62": "Cl68 2.60, Cl67 2.79, 10 Nb at 2.77 to 3.41", "Nb65": "Cl67 2.50, Cl66 2.52, Nb49 2.51, Nb61 2.52, Nb50 3.20, Nb64 3.29", "Cl68": "Nb57 2.54, Nb58 2.57, Nb62 2.60"}, "bader_charges_e": {"Nb57": 0.11, "Nb58": 0.16, "Nb62": 0.29, "Nb65": 0.56, "Cl68": -0.73}, "work_function_eV": 4.26, "dipole_e_Å": 0.31, "other_bonds_since_the_reactants": "Nb50–Nb65 formed, and Nb52–Nb65, Nb53–Cl68, Nb54–Cl68, Nb61–Cl67, Nb63–Cl66 and Nb64–Nb65 parted"}, {"state": "intermediate 2", "is": "a minimum", "energy_eV": 0.26, "lengths_Å": {"Nb65–Cl68": 3.99, "Nb57–Cl68": 2.56, "Nb58–Cl68": 2.56, "Nb62–Cl68": 2.62}, "other_bonds_since_the_reactants": "Nb49–Cl66, Nb50–Nb65 and Nb62–Nb65 formed, and Nb52–Nb65, Nb53–Cl68, Nb54–Cl68, Nb61–Cl67, Nb63–Cl66 and Nb64–Nb65 parted"}, {"state": "saddle 3", "is": "a saddle", "energy_eV": 0.34, "lengths_Å": {"Nb65–Cl68": 3.84, "Nb57–Cl68": 2.57, "Nb58–Cl68": 2.56, "Nb62–Cl68": 2.63}, "angles_deg": {"Nb57–Cl68–Nb65": 89, "Nb58–Cl68–Nb65": 124, "Nb62–Cl68–Nb65": 55}, "imaginary_wavenumber_per_cm": 47, "bonded_neighbours_Å": {"Nb57": "Cl68 2.57, 10 Nb at 2.71 to 3.30", "Nb58": "Cl68 2.56, 10 Nb at 2.69 to 3.34", "Nb62": "Cl67 2.60, Cl68 2.63, 11 Nb at 2.85 to 3.38", "Nb65": "Cl67 2.54, Cl66 2.57, Nb50 2.57, Nb61 2.59, Nb49 2.83, Nb62 3.16", "Cl68": "Nb58 2.56, Nb57 2.57, Nb62 2.63"}, "bader_charges_e": {"Nb57": 0.12, "Nb58": 0.14, "Nb62": 0.4, "Nb65": 0.37, "Cl68": -0.74}, "moments_muB": {"cell": 0.33, "Nb57": 0.0, "Nb58": 0.0, "Nb62": -0.02, "Nb65": 0.4, "Cl68": 0.0}, "work_function_eV": 4.05, "dipole_e_Å": 0.45, "other_bonds_since_the_reactants": "Nb49–Cl66, Nb50–Nb65, Nb51–Cl67 and Nb61–Cl66 formed, and Nb52–Nb65, Nb52–Cl66, Nb53–Cl68, Nb54–Cl68, Nb61–Cl67, Nb63–Cl66 and Nb64–Nb65 parted"}, {"state": "intermediate 3", "is": "a minimum", "energy_eV": 0.33, "lengths_Å": {"Nb65–Cl68": 3.76, "Nb57–Cl68": 2.58, "Nb58–Cl68": 2.56, "Nb62–Cl68": 2.64}, "other_bonds_since_the_reactants": "Nb49–Cl66, Nb50–Nb65, Nb51–Cl67, Nb61–Cl66 and Nb62–Nb65 formed, and Nb52–Nb65, Nb52–Cl66, Nb53–Cl68, Nb54–Cl68, Nb61–Cl67, Nb63–Cl66 and Nb64–Nb65 parted"}, {"state": "saddle 4", "is": "a saddle", "energy_eV": 0.52, "lengths_Å": {"Nb65–Cl68": 3.18, "Nb57–Cl68": 2.53, "Nb58–Cl68": 3.01, "Nb62–Cl68": 2.59}, "angles_deg": {"Nb57–Cl68–Nb65": 111, "Nb58–Cl68–Nb65": 127, "Nb62–Cl68–Nb65": 65}, "imaginary_wavenumber_per_cm": 97, "bonded_neighbours_Å": {"Nb57": "Cl68 2.53, 10 Nb at 2.69 to 3.44", "Nb58": "10 Nb at 2.72 to 3.32, Cl68 3.01", "Nb62": "Cl68 2.59, Cl67 2.65, 11 Nb at 2.83 to 3.44", "Nb65": "Cl67 2.52, Cl66 2.53, Nb50 2.53, Nb61 2.62, Nb49 2.88, Nb62 3.14", "Cl68": "Nb57 2.53, Nb62 2.59, Nb58 3.01, Nb61 3.05"}, "bader_charges_e": {"Nb57": 0.08, "Nb58": 0.01, "Nb62": 0.35, "Nb65": 0.43, "Cl68": -0.74}, "work_function_eV": 4.01, "dipole_e_Å": 0.48, "other_bonds_since_the_reactants": "Nb49–Cl66, Nb50–Nb65, Nb51–Cl67, Nb61–Cl66 and Nb61–Cl68 formed, and Nb52–Nb65, Nb52–Cl66, Nb53–Cl68, Nb54–Cl68, Nb61–Cl67, Nb63–Cl66 and Nb64–Nb65 parted"}, {"state": "the path's end", "is": "a minimum", "energy_eV": 0.4, "lengths_Å": {"Nb65–Cl68": 2.66, "Nb57–Cl68": 2.63, "Nb58–Cl68": 3.62, "Nb62–Cl68": 2.64}, "bonded_neighbours_Å": {"Nb57": "Cl68 2.63, 10 Nb at 2.71 to 3.33", "Nb58": "10 Nb at 2.70 to 3.32", "Nb62": "Cl68 2.64, Cl67 2.65, 11 Nb at 2.86 to 3.40", "Nb65": "Cl66 2.54, Cl67 2.54, Cl68 2.66, Nb50 2.55, Nb61 2.61, Nb49 2.92, Nb62 3.16", "Cl68": "Nb57 2.63, Nb62 2.64, Nb65 2.66, Nb61 2.68"}, "bader_charges_e": {"Nb57": 0.06, "Nb58": -0.08, "Nb62": 0.32, "Nb65": 0.54, "Cl68": -0.75}, "work_function_eV": 4.02, "dipole_e_Å": 0.47, "other_bonds_since_the_reactants": "Nb49–Cl66, Nb50–Nb65, Nb51–Cl67, Nb61–Cl66, Nb61–Cl68 and Nb62–Nb65 formed, and Nb52–Nb65, Nb52–Cl66, Nb53–Cl68, Nb54–Cl68, Nb61–Cl67, Nb63–Cl66 and Nb64–Nb65 parted"}, {"state": "the surface after the step", "is": "a minimum", "bonded_neighbours_Å": {"Nb57": "10 Nb at 2.77 to 3.30", "Nb58": "10 Nb at 2.77 to 3.29", "Nb62": "10 Nb at 2.77 to 3.29"}, "bader_charges_e": {"Nb57": -0.11, "Nb58": -0.11, "Nb62": -0.11}, "work_function_eV": 4.67, "dipole_e_Å": 0.04}, {"state": "the leaving gas", "is": "a molecule of NbCl₃", "lengths_Å": {"Nb65–Cl68": 2.27}, "bonded_neighbours_Å": {"Nb65": "Cl68 2.27, Cl66 2.29, Cl67 2.29", "Cl68": "Nb65 2.27"}, "bader_charges_e": {"Nb65": 1.71, "Cl68": -0.56}, "moments_muB": {"molecule": 2.0, "Nb65": 1.85}, "homo_lumo_gap_eV": {"r²SCAN+rVV10": 0.95}}]}, "structures": {"about": "Positions in Å of the reacting groups and the atoms that hold them, with the vacuum along +z. The minima and saddles are r²SCAN+rVV10's. The slab is periodic in its plane, so two bonded atoms may be printed a cell apart.", "the path's start": "Nb49 3.87 5.41 12.70; Nb50 2.87 8.11 13.04; Nb51 1.98 10.70 12.91; Nb52 4.91 2.68 12.97; Nb53 6.71 5.26 12.97; Nb54 5.66 8.11 12.99; Nb57 -1.99 5.40 12.92; Nb58 -2.82 8.19 12.97; Nb61 0.86 5.36 12.93; Nb62 -0.08 8.16 12.97; Nb63 -0.96 10.76 12.98; Nb64 1.86 2.78 12.89; Nb65 2.78 4.56 14.73; Cl66 3.36 2.04 14.93; Cl67 1.48 6.90 14.95; Cl68 -4.12 6.96 14.79", "saddle 1": "Nb49 3.88 5.40 12.72; Nb50 2.84 8.09 13.02; Nb51 1.97 10.68 12.90; Nb52 4.91 2.67 12.97; Nb53 6.73 5.31 12.93; Nb54 5.66 8.14 12.92; Nb57 -1.99 5.33 12.98; Nb58 -2.89 8.24 12.98; Nb61 0.88 5.32 12.91; Nb62 -0.04 8.17 12.98; Nb63 -0.98 10.75 12.96; Nb64 1.88 2.76 12.89; Nb65 2.77 4.55 14.74; Cl66 3.38 2.05 14.96; Cl67 1.42 6.88 14.95; Cl68 -2.42 6.78 14.99", "saddle 2": "Nb49 3.90 5.45 12.79; Nb50 2.86 8.03 13.00; Nb51 1.92 10.76 12.88; Nb52 4.85 2.62 12.98; Nb53 6.79 5.32 12.89; Nb54 5.64 8.12 12.93; Nb57 -2.02 5.37 13.00; Nb58 -2.99 8.20 12.94; Nb61 0.90 5.26 12.77; Nb62 -0.02 8.13 13.10; Nb63 -0.96 10.73 12.86; Nb64 1.92 2.71 13.01; Nb65 2.39 5.42 14.80; Cl66 3.29 3.10 15.18; Cl67 1.67 7.76 15.28; Cl68 -1.65 7.09 14.84", "saddle 3": "Nb49 3.94 5.35 12.95; Nb50 2.94 8.05 12.87; Nb51 1.89 10.78 12.94; Nb52 4.86 2.58 12.94; Nb53 6.76 5.32 12.88; Nb54 5.71 8.05 12.92; Nb57 -1.95 5.36 13.00; Nb58 -3.01 8.15 12.95; Nb61 0.93 5.31 12.83; Nb62 -0.03 8.05 13.04; Nb63 -1.07 10.84 12.89; Nb64 1.89 2.59 12.95; Nb65 2.13 6.53 14.77; Cl66 2.83 4.06 14.93; Cl67 1.50 8.99 14.93; Cl68 -1.67 7.10 14.87", "saddle 4": "Nb49 3.86 5.37 12.98; Nb50 2.94 8.10 12.86; Nb51 1.91 10.84 12.92; Nb52 4.86 2.59 12.92; Nb53 6.73 5.32 12.90; Nb54 5.75 8.04 12.93; Nb57 -1.99 5.33 12.94; Nb58 -2.94 8.10 12.97; Nb61 0.89 5.36 12.94; Nb62 -0.02 8.15 13.00; Nb63 -1.06 10.83 12.91; Nb64 1.89 2.61 12.92; Nb65 2.11 6.73 14.82; Cl66 2.50 4.23 14.90; Cl67 1.48 9.17 14.92; Cl68 -1.07 6.69 14.86", "the path's end": "Nb49 3.88 5.38 12.97; Nb50 2.93 8.09 12.86; Nb51 1.90 10.83 12.92; Nb52 4.87 2.59 12.92; Nb53 6.73 5.33 12.92; Nb54 5.74 8.04 12.93; Nb57 -1.97 5.38 12.94; Nb58 -2.98 8.13 12.93; Nb61 0.94 5.34 12.94; Nb62 -0.08 8.13 13.03; Nb63 -1.05 10.83 12.92; Nb64 1.90 2.60 12.93; Nb65 2.09 6.72 14.84; Cl66 2.55 4.23 14.90; Cl67 1.45 9.18 14.92; Cl68 -0.54 6.35 14.93"}, "run_times": ["search for an adatom's site with the learned potential PET-MAD and D3(BJ), 2 runs (68 atoms): 441 to 651 s each on 16 vCPUs (AMD EPYC).", "r²SCAN+rVV10 relaxation, with the learned potential PET-MAD choosing the steps, 4 runs (64 to 68 atoms): 190 to 468 s each on 16 vCPUs (AMD EPYC, Intel Xeon).", "r²SCAN+rVV10 single point, with a search for lower electronic states, 4 runs (64 to 68 atoms): 959 to 2,135 s each on 16 vCPUs (AMD EPYC).", "r²SCAN+rVV10 relaxations of a molecule in the DFT code, from several shapes and spins (4 atoms): 752 s on 8 vCPUs (AMD EPYC).", "search for the step's paths with the learned potential PET-MAD and D3(BJ) (68 atoms): 1,073 s on 16 vCPUs (AMD EPYC).", "starts for a second search with the learned potential PET-MAD and D3(BJ) (68 atoms): 345 s on 8 vCPUs (AMD EPYC).", "searches for saddles and their ends with a learned potential, and not DFT, 6 runs (68 atoms): 46 to 94 s each on one shared H100.", "single points on a second search's paths with the learned potential PET-MAD and D3(BJ) (68 atoms): 50 s on 4 vCPUs (AMD EPYC).", "r²SCAN+rVV10 relaxation, with the learned potential PET-MAD choosing the steps, 5 runs (68 atoms): 367 to 862 s each on 32 vCPUs (AMD EPYC, AMD EPYC 9755, Intel Xeon).", "r²SCAN+rVV10 single point, with a search for lower electronic states, 15 runs (68 atoms): 273 to 752 s each on 32 vCPUs (AMD EPYC, AMD EPYC 9755, Intel Xeon, Intel Xeon 6975P-C).", "r²SCAN+rVV10 search for saddles and their ends in the DFT code, with the learned potential PET-MAD choosing the steps, 3 runs (68 atoms): 1,563 to 13,521 s each on 32 vCPUs (AMD EPYC, AMD EPYC 9755).", "r²SCAN+rVV10 relaxation of a molecule in the DFT code, with the learned potential PET-MAD choosing the steps, 2 runs (4 atoms): 153 to 235 s each on 8 vCPUs (Intel Xeon).", "r²SCAN+rVV10 single point of a molecule in the DFT code, with a search for lower electronic states, 2 runs (4 atoms): 66 to 80 s each on 8 vCPUs (AMD EPYC, Intel Xeon).", "rev-vdW-DF2 single point of a molecule in the DFT code, with a search for lower electronic states (4 atoms): 35 s on 8 vCPUs (AMD EPYC).", "RPBE single point of a molecule in the DFT code, with a search for lower electronic states (4 atoms): 25 s on 8 vCPUs (AMD EPYC).", "rev-vdW-DF2 single point, with a search for lower electronic states, 2 runs (68 atoms): 208 to 257 s each on 32 vCPUs (AMD EPYC, AMD EPYC 9755).", "RPBE single point, with a search for lower electronic states, 2 runs (68 atoms): 121 to 266 s each on 32 vCPUs (AMD EPYC, AMD EPYC 9755).", "rev-vdW-DF2 single points on 3 structures in the DFT code, with a search for lower electronic states (68 atoms): 1,039 s on 16 vCPUs (AMD EPYC).", "RPBE single points on 3 structures in the DFT code, with a search for lower electronic states (68 atoms): 1,031 s on 16 vCPUs (AMD EPYC).", "r²SCAN+rVV10 force constants by finite differences in the DFT code, 5 runs (64 to 68 atoms): 834 to 3,307 s each on 16 vCPUs (AMD EPYC, AMD EPYC 9755).", "r²SCAN+rVV10 force constants by finite differences in the DFT code (4 atoms): 193 s on 8 vCPUs (AMD EPYC).", "r²SCAN+rVV10 force constants by finite differences in the DFT code, 3 runs (68 atoms): 2,388 to 3,717 s each on 32 vCPUs (AMD EPYC, AMD EPYC 9755).", "search for paths from an adatom's other sides with the learned potential PET-MAD and D3(BJ) (68 atoms): 592 s on 16 vCPUs (AMD EPYC).", "rev-vdW-DF2 single point, with a search for lower electronic states (68 atoms): 550 s on 16 vCPUs (Intel Xeon).", "RPBE single point, with a search for lower electronic states (68 atoms): 826 s on 16 vCPUs (Intel Xeon).", "relaxations with a learned potential, and not DFT (68 atoms): 1 s on one shared H100.", "r²SCAN+rVV10 rough relaxation of a proposed saddle across its mode in the DFT code, with the learned potential PET-MAD choosing the steps, 4 runs (68 atoms): 666 to 740 s each on 32 vCPUs (AMD EPYC 9755).", "r²SCAN+rVV10 rough relaxation of a proposed minimum in the DFT code, with the learned potential PET-MAD choosing the steps, 3 runs (68 atoms): 644 to 913 s each on 32 vCPUs (AMD EPYC 9755).", "rev-vdW-DF2 single points on 5 structures in the DFT code, with a search for lower electronic states (68 atoms): 1,777 s on 32 vCPUs (AMD EPYC 9755).", "RPBE single points on 5 structures in the DFT code, with a search for lower electronic states (68 atoms): 1,438 s on 32 vCPUs (AMD EPYC 9755)."]}